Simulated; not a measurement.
{"formula": "BaSm2NiO5", "space_group": "Immm", "property": "lattice thermal conductivity", "of": {"temperature_K": 600}, "method": {"name": "the phonons' Boltzmann equation with three-phonon, four-phonon and isotope scattering but none by spins, and wave-like tunnelling between branches, on forces from r²SCAN+U", "program": "Our DFT code, phono3py 4.13 and FourPhonon 1.3, with our own scripts for the force constants", "known_error": "In our tests near 300 K, some in PBEsol, crystals that were too anharmonic for this method or had imaginary modes came out at 0.3 to 4 times the measured value."}, "notes": ["Wavevectors q are in the reciprocal axes of the conventional cell.", "Our tests of these vibrations against measurement had no crystal with a partly filled 4f shell in the core.", "The remaining notes are on the crystal's structure and ground state.", "Sm is calculated as trivalent, with its 4f electrons held in the core, so their moment and levels are left out. Its PAW file is pslibrary's, regenerated with an added f projector that was set by agreement with VASP.", "Sm's empty 4f level may really lie below the conduction band, and narrow the gap.", "In our tests on oxides of divalent Mn or Ni, the gap in r²SCAN with a U was mostly too narrow, by up to 1.8 eV.", "r²SCAN+U can choose the wrong magnetic order, or give one to a crystal that really has none."], "caution": "Some of these results are doubtful; see the notes after them.", "values": {"conductivity_W_per_m_K": null}, "structure": {"cell": {"a": 3.809, "b": 5.869, "c": 11.584}, "sites": [["Ba", "2a", 0, 0, 0], ["Sm", "4j", 0.5, 0, 0.2974], ["Ni", "2c", 0.5, 0.5, 0], ["O", "2d", 0.5, 0, 0.5], ["O", "8l", 0, 0.2409, 0.3538]], "relaxed_in": "r²SCAN+U (U = 2.4 eV on Ni)", "starting_structure": "a measured one from the Crystallography Open Database"}, "ground_state": {"method": "r²SCAN+U", "program": "our DFT code", "energy_above_hull_meV_per_atom": 0, "magnetic_order_without_4f_moments": "antiferromagnetic"}, "notes_on_the_results": {"notes": ["The conductivity isn't settled, since at 600 K the calculated widths of its phonons are on average 12.9% of their frequencies, and we trust this perturbation theory only up to 8%. Without four-phonon scattering, whose calculated rates are unsure once they are so high, the mean width would be 7.8%. The fitted force constants give no imaginary phonon.", "The solution itself came to 1.51 W/(m K), as a mean over directions. That and the figures below may be far off, and count as no values. In our tests, crystals that were too anharmonic mostly came out at 0.4 to 0.9 times their measured conductivities, but CuI at 4 times. The force constants were fitted to the forces in 66 randomly displaced supercells, with Born charges found by perturbation theory in our DFT code with PBEsol+U, on the crystal as relaxed in that, with a U of 6.2 eV on Ni.", "By direction, the solution came to 1.95 W/(m K) along a, 1.39 along b and 1.19 along c.", "The forces are those of the antiferromagnetic state that was calculated, at 0 K. Its spins then have less symmetry than the crystal, so the fit averages the force constants over their domains, and misses the harmonic forces by 0.6%. Heat that the spins carry is left out, and so is their scattering of phonons. That scattering would lower the lattice's part, above all where the spins are disordered. In our test at 300 K, MnF₂, MnO and MnTe, and NiO and Fe₂O₃ with a U, came out at 0.7 to 1.4 times their measured conductivities, but Cr₂O₃ at 3.4 times.", "The heat capacity is 2.75 MJ/(m³ K). In displacements as large as classical thermal motion's, the cubic forces are 21% of the harmonic ones. The strongest bonds set that figure, which says little of a loosely held atom. Over all the modes, most of which carry little heat, the phonons' widths are on average 12.9% of their frequencies, and would be 7.8% without four-phonon scattering. Four-phonon collisions make 28% of the scattering of those that carry the heat.", "Half of the heat is carried by phonons below 70 cm⁻¹, and nine tenths below 314, in a spectrum that reaches 752 and whose widest gap runs from 583 to 715. Half is carried by free paths of over 2.5 nm, in modes that hold 2.9% of the heat capacity. Half is carried by phonons that are faster than 2.4 km/s, and half by those that live longer than 1.2 ps. These medians follow whichever modes still carry the heat, so more scattering can raise them.", "By frequency, in steps of 50 cm⁻¹ from zero, the shares of the heat are 32, 28, 12, 5, 5, 6, 4, 2 and 2%, with 4% above 450. By branch, counted from the lowest at each wavevector, the first 6 carry 19, 22, 10, 8, 3 and 4%, and the other 21 together 35%.", "These are the 8 modes with the largest shares of the heat on this mesh of 1,170 wavevectors, each with its number of equivalent wavevectors, its frequency, speed and lifetime, and their joint share: branch 2 at q = (1/13, 0, 0), ×2, 23 cm⁻¹, 3.4 km/s, 28 ps, 3.7%; branch 4 at q = (0, 1/9, 1/5), ×4, 45 cm⁻¹, 5.2 km/s, 5.0 ps, 2.4%; branch 1 at q = (1/13, 0, 0), ×2, 16 cm⁻¹, 2.4 km/s, 30 ps, 2.0%; branch 3 at q = (1/13, 0, 0), ×2, 40 cm⁻¹, 5.5 km/s, 4.9 ps, 1.7%; branch 1 at q = (1/13, 0, 1/5), ×4, 22 cm⁻¹, 2.4 km/s, 11 ps, 1.2%; branch 1 at q = (1/13, 1/9, 0), ×4, 28 cm⁻¹, 3.1 km/s, 6.3 ps, 1.1%; branch 1 at q = (1/13, 1/9, 1/5), ×8, 31 cm⁻¹, 2.8 km/s, 4.4 ps, 1.1%; branch 2 at q = (1/13, 1/9, 1/5), ×8, 37 cm⁻¹, 3.1 km/s, 3.5 ps, 1.1%. The modes nearest Γ also stand for the longer waves that the mesh misses, so their shares, and those of the lowest frequencies, depend on the mesh. The four-phonon rates are sampled at random, so the lifetime and share of a mode that is scattered mostly that way can be far off.", "It would be 36% higher without four-phonon scattering, the same with one isotope of each element, and 1% lower by relaxation times, which treat every collision as resisting the flow. Tunnelling between modes gives 36% of it, or 0.55 W/(m K), which is left out of the shares of the heat above. Our own correction for the longest sound waves, which phono3py's mesh samples poorly, gives 6% of the conductivity. In grains of 100 nm, whose walls scatter every phonon, it is 1.43 W/(m K), or 95% as much. That includes 0.55 W/(m K) of tunnelling, which was calculated again with the walls' scattering added to the modes' widths. Of the heat in those grains, tunnelling aside, half is carried below 76 cm⁻¹ and nine tenths below 325, and the lowest three branches carry 47%. With tunnelling, the conductivity within such a grain is 1.80 W/(m K) along a, 1.35 along b and 1.14 along c. Tunnelling isn't calculated again for the mean values without four-phonon scattering and with one isotope of each element, but is held at 0.55 W/(m K).", "By the fitted force constants, the lowest optical mode at Γ is 35 cm⁻¹, moving the atoms mostly along a, with 76% of its kinetic energy on Ba and 18% on Sm; and the lowest mode of the waves that double the cell, at the zone-boundary point q = (0, 0, 1), is 29 cm⁻¹, moving the atoms mostly along a, with 99% of its kinetic energy on Ba. Under 40 cm⁻¹ the fit can be off by tens of cm⁻¹, and can hide a weak instability. A mode can be low because its atoms are heavy, so these shares needn't show which atom is held most loosely.", "At 600 K its phonons are strongly damped. Heat then also shifts their frequencies, which is left out, and can change the value by a third or more. The 4f levels of Sm, which scatter phonons and hold heat in a real crystal, are left out.", "A separate calculation of its harmonic spectrum, by frozen waves, found no imaginary mode at its own wavevectors."]}, "run_times": {"this_property": ["Drawing of randomly displaced supercells: 2 s on 4 vCPUs (Intel Xeon).", "Our DFT code, r²SCAN+U single point, 70 runs (spin-polarised): from 11 s (54 atoms, 4 k-points) to 57 s (90 atoms, 2×2×2 k-mesh) on 16 vCPUs (AMD EPYC), summing to 27 min.", "Our DFT code, PBEsol+U single point (18 atoms, 32 k-points, spin-polarised): 18 s on 4 vCPUs (AMD EPYC).", "Our DFT code, PBEsol+U single point (18 atoms, 160 k-points, spin-polarised): 18 s on 16 vCPUs (AMD EPYC).", "Our DFT code, PBEsol+U relaxation (18 atoms, 32 k-points, spin-polarised, 7 steps): 37 s on 16 vCPUs (AMD EPYC).", "Our DFT code, PBEsol+U single point with band energies, 3 runs (18 atoms, 160 k-points, spin-polarised): from 13 s (bands at 27 k-points) to 24 s (bands at 69 k-points) on 16 vCPUs (AMD EPYC), summing to 57 s.", "Our DFT code, PBEsol+U DFPT permittivity and Born charges with their ground state (18 atoms, 63 k-points, 192-point k-mesh for the field's response in a reduced basis, spin-polarised): 3.9 min on 16 vCPUs (AMD EPYC).", "phono3py and FourPhonon, phonon Boltzmann transport with three-phonon scattering and randomly sampled four-phonon processes, after a fit of force constants to given forces (9 atoms, 1,170 three-phonon q-points): 4.8 min on 16 vCPUs (AMD EPYC).", "Together these used 10 vCPU-hours."]}}